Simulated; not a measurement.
{"formula": "Li2ZrF6", "space_group": "P-31m", "property": "the electronic and static permittivities, Born charges and optical vibrations at Γ", "method": {"name": "the dielectric response, starting from the crystal as relaxed in PBE+D3", "program": "our DFT code", "run_in": "PBE+D3", "as_run": ["Our DFT code calculated the response to a field and the vibrations at Γ by perturbation theory in PBE+D3, for the relaxed crystal."], "by_quantity": ["birefringence: PBE+D3, of the electrons alone, at long wavelengths; in size", "refractive index: PBE+D3, of the electrons alone, at long wavelengths"], "in_general": "Perturbation theory gives the electronic permittivity and, except in most magnets, the Born charges. Where it can't take the ground state's functional, another stands in. Harmonic vibrations give the ions' part. Against measurements, r²SCAN's electronic permittivity was typically 5% off (HSE06's 2%), at worst 31% high or 66% low, and the top frequency 3%. Across 120 crystals, r²SCAN's static permittivity was typically 4% off below 20, and 21% above. Our DFT code gives the electrons' response and force constants. A repeat uses VASP. Our own scripts take slopes where runs give only forces or Berry phases, impose symmetry and sum rules, find the modes, and apply Gonze and Lee's formulas."}, "notes": ["Our DFT code calculated the response to a field and the vibrations at Γ by perturbation theory in PBE+D3, for the relaxed crystal."], "structure": {"cell": {"a": 4.996, "c": 4.665}, "sites": [["Li", "2c", "1/3", "2/3", 0], ["Zr", "1b", 0, 0, 0.5], ["F", "6k", 0.3289, 0, 0.2441]], "relaxed_in": "PBE+D3", "starting_structure": "a measured one from the Crystallography Open Database"}, "values": {"electronic_permittivity": 2.35, "static_permittivity": 10.0, "refractive_index": 1.531, "birefringence": 0.01, "lowest_optical_vibration_at_Γ_in_cm⁻¹": 164, "highest_vibration_at_Γ_without_the_longitudinal_shift_in_cm⁻¹": 565, "highest_vibration_at_Γ_with_the_longitudinal_shift_in_cm⁻¹": 614}, "notes_on_the_results": {"notes": ["Electronic permittivity ε∞, with the ions held: 2.33 in the plane of a and b and 2.37 along c, with a mean of 2.35. Well below the gap and above the vibrations, the mean gives a refractive index of 1.531, and the birefringence is 0.010, with the higher index for a field along c.", "Born charges in e, as means over directions: Li +1.21, Zr +4.54, F −1.16 (principal values −1.97, −0.78 and −0.73).", "Static permittivity, with the ions free and the cell held: 9.07 in the plane of a and b and 11.7 along c, with a mean of 9.95. Of the 7.61 that the ions add to the mean, 2.15 comes from the vibration at 293 cm⁻¹ (kinetic energy 91% Li), 1.67 from that at 164 cm⁻¹ (68% F and 29% Zr) and 1.47 from that at 175 cm⁻¹ (76% F and 24% Zr). The polar vibrations' mean frequency, weighted by what each adds and taken over inverse squares, is 221 cm⁻¹.", "Optical vibrations at Γ, without the longitudinal shift, in cm⁻¹: 164*, 165 (×2), 175* (×2), 200, 233* (×2), 242 (×2), 255, 264, 293* (×2), 295, 313*, 365 (×2), 437* (×2), 467 (×2), 481*, 565. Those marked * are infrared-active. The lowest one's kinetic energy is 68% F and 29% Zr, and the highest one's 100% F. With the field that a long polar wave brings, the highest frequency in any direction is 614 cm⁻¹, and that vibration's kinetic energy is 60% F, 24% Zr and 16% Li."]}, "run_times": {"this_calculation": ["Our DFT code, PBE+D3 DFPT Γ-point phonons, permittivity and Born charges with their ground state (9 atoms, 96 k-points): 54 s on 4 vCPUs (AMD EPYC)."]}}